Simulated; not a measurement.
{"formula": "VMnGe", "space_group": "Pnma", "property": "magnetic moments under pressure", "method": {"name": "r²SCAN, from cells of slightly less and more volume with the shape and atoms relaxed, at 0 K", "program": "dft", "known_error": "In our tests of r²SCAN on three strongly magnetic metals, the net moment's fall with pressure was within 12% of the measured one in two of them, but three times too small in YFe₂, and in 29 crystals whose d ln m/d ln V was 1 or more, another meta-GGA found no magnetic order in half, and typically differed by a factor of two in the rest."}, "notes": ["r²SCAN can give V, Cr or Mn moments that are too large, or that the real metal lacks, and may then make it far too soft. In one test, on ten metals in which a third or more of the atoms were of those elements and had at least 1 μB, three bulk moduli were 24 to 43% below the measured ones, and the rest within 18%.", "The remaining notes are on the crystal's structure and ground state.", "r²SCAN can give a metal moments that are too large, or that the real one lacks, and can choose the wrong order.", "r²SCAN's large moments on Mn made several metals' volumes over 5% too large in our tests."], "values": {"log_moment_slope_with_log_volume": 2.26, "hydrostatic_bulk_modulus_GPa": 88.7}, "structure": {"cell": {"a": 6.187, "b": 3.597, "c": 7.684}, "sites": [["V", "4c", 0.054, 0.25, 0.1981], ["Mn", "4c", 0.1374, 0.25, 0.5689], ["Ge", "4c", 0.2291, 0.25, 0.8793]], "relaxed_in": "r²SCAN", "starting_structure": "a guess, made by putting other elements into another crystal's structure, and relaxing or resizing it with learned potentials"}, "ground_state": {"method": "r²SCAN", "program": "dft", "energy_above_hull_meV_per_atom": 30, "magnetic_order": "ferrimagnetic"}, "notes_on_the_results": {"notes": ["With 2% less and more volume (steps of 0.02 in ln V), and the shape and atoms relaxed, in the same magnetic order, the pressure changes by +1.91 and −1.64 GPa, which is a bulk modulus of 88.7 GPa. Each 1% of volume changes a by 0.14%, b by 0.67% and c by 0.19%.", "The integral of the spin density's size, which is 1.64 μB per atom, changes by −4.57% when squeezed and by +4.46% when stretched, so d ln m/d ln V is 2.26. The net moment changes by +0.009 and −0.012 μB per formula unit."]}, "run_times": {"this_property": ["r²SCAN relaxation in a fixed cell, 8 runs (12 atoms, 540 k-points, spin-polarised): from 30 s (2 steps) to 99 s (4 steps) on 16 vCPUs (Intel Xeon), summing to 8.3 min."]}}